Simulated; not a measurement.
{"formula": "CoRu3As8", "space_group": "P2/m", "property": "plasma frequency and Fermi velocity", "method": {"name": "r²SCAN", "program": "The DFT code and BoltzTraP2 26.3.1", "known_error": "In our tests on 28 metals, its plasma frequencies missed the measured ones by 13% in the median and were mostly too high, most of all in the magnets Fe and FeSn, at 1.7 and 2.6 times the measured."}, "notes": ["BoltzTraP2 interpolated the bands from 736 irreducible k-points. The sums over the Fermi surface are at 300 K, without spin–orbit coupling. The plasma frequency is Drude's, unscreened. All electrons are taken to have one mean free path λ, which isn't calculated. Correlations that make electrons heavier are left out.", "The remaining notes are on the crystal's structure and ground state.", "r²SCAN puts the magnetic metals Cr, Fe and Co too low in energy beside many of their compounds, so one that has been made can seem unstable, most of all where that element is among its competing phases."], "values": {"plasma_frequency_eV": 1.24, "rms_fermi_velocity_1e5_m_per_s": 3.25, "resistivity_times_mean_free_path_1e-16_ohm_m2": 106, "lowest_plasma_frequency_eV": 0.55, "highest_plasma_frequency_eV": 1.82, "resistivity_times_mean_free_path_along_best_axis_1e-16_ohm_m2": 49.6, "resistivity_times_mean_free_path_along_worst_axis_1e-16_ohm_m2": 531}, "structure": {"cell": {"a": 5.358, "b": 3.014, "c": 12.252, "beta": 89.99}, "sites": [["Co", "1a", 0, 0, 0], ["Ru", "1c", 0, 0, 0.5], ["Ru", "2n", 0.4971, 0.5, 0.2458], ["As", "2m", 0.1695, 0, 0.3143], ["As", "2m", 0.1705, 0, 0.8226], ["As", "2n", 0.3138, 0.5, 0.0622], ["As", "2n", 0.3297, 0.5, 0.5681]], "relaxed_in": "r²SCAN", "starting_structure": "a calculated one, made by putting other elements into a structure from the Materials Project or the Crystallography Open Database and relaxing it with the learned potential PET-OMat"}, "ground_state": {"method": "r²SCAN", "program": "dft", "energy_above_hull_meV_per_atom": 14, "magnetic_order": "none"}, "notes_on_the_results": {"notes": ["The plasma frequency is 1.82 eV along b, 0.99 at 12° from a and 0.55 at 12° from the normal to the ab plane, with a root mean square of 1.24. On their own k-mesh, these sums have 0.091 states per eV and atom at the Fermi level.", "The resistivity times λ is 49.6 × 10⁻¹⁶ Ω m² along b, 156 at 11° from a and 531 at 11° from the normal to the ab plane, with a harmonic mean of 106."]}, "run_times": {"this_property": ["r²SCAN single point with band energies, 5 runs (12 atoms, 216 k-points): from 12 s (bands at 104 k-points) to 33 s (bands at 736 k-points) on 16 vCPUs (AMD EPYC), summing to 1.9 min.", "BoltzTraP2, band interpolation and Boltzmann transport, 3 runs (12 atoms, 4 bands): from 4 s (104 irreducible k-points) to 5 s (736 irreducible k-points) on 4 vCPUs (AMD EPYC), summing to 13 s.", "Together these used 31 vCPU-minutes."]}}